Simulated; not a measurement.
{"material": "amorphous SiO₂/largely crystalline HfO₂ with an oxide layer of 50% B and 50% Sc, at 10.9×10¹⁴ cations/cm²", "family": "thinner and thicker dipole layers between amorphous silica and largely crystalline hafnia", "design": {"dopant": "Sc", "codopant": "B", "share": 50, "cations": 12}, "added_cations_1e14_per_cm2": {"B": 5.44, "Sc": 5.44}, "method": "Learned potentials made this structure. NEP89 quenched the two films, and PET-MAD relaxed them, and then, with every mass set to 25 u, melted the middle of the stack at 5000 K, held it at 3200 K for 4.5 ps, cooled it to 1400 K in 9 ps and then to 100 K, and relaxed it. r²SCAN at 500 eV (PAW, Γ point, dipole correction) then relaxed it for up to 12 steps, towards 0.12 eV/Å. Atoms tagged 0 stayed where the potentials put them, and those tagged 2 moved as one body. The undoped stacks' and crystalline oxides' values were calculated beforehand in the DFT code, with the same PAW files. A threshold shift is the vacuum step of a blank, which is the same stack with a layer of HfO₂, less this stack's. The blank's layer has as many cations as this one. What HSE06 adds to the blank is taken from a blank with eight. No cell was tested for whether bonds still join the silica to the hafnia.", "check_against_measurements": "At this dose the method failed its check. With La, Al and Y, mean shifts from the blank were 0.37 V off, where predicting no shift gives 0.29, though the three came out in the measured order. From the stack with no layer, which wasn't the check's zero, they were 0.20 V off. The measured values were interpolated or scaled from other doses, and the other elements and quantities are unchecked at this one. No measured shift was compared for B. Measured with Sc alone, in other stacks: −0.05 V for a whole film of its oxide, with fixed charge taken out (Adachi et al., ECS Transactions 11(4), 157, 2007).", "limits": "There is no silicon channel, gate metal or fixed charge, and the layer was put at the interface by hand. The potentials have no explicit long-range electrostatics. PET-MAD's energies favour large dipoles more than r²SCAN's do, so it probably exaggerates differences between layers. The slab's free faces can set its gap. The melt's height is fixed by an assumed volume for each oxide, which the added thickness mostly repeats.", "note": "This is one small glass. Its step scatters from glass to glass by 0.6 to 1.2 V, depending on the layer, so only the mean of many is a prediction. A state's shares are as the DFT code divides it among the atoms, and another division would give other shares.", "zero_of_the_shifts": "The blank only adds HfO₂ to HfO₂, which should shift nothing, yet its vacuum step lies 0.41 ± 0.05 V from that of the stack with no layer, for an unknown cause. So the zero of these shifts is unsure by about that much, and those from the blank were mostly more negative than the measured ones. This layer's mean shift is negative from the blank and positive from the stack with no layer, so the calculation doesn't show which way it moves a threshold.", "threshold_shift_of_all_cells_V": {"mean": -0.246, "standard_error": 0.081, "cells": 127, "mean_from_the_stack_with_no_layer": 0.161}, "r2SCAN": {"vacuum_step_hafnia_less_silica_eV": -0.71, "slab_gap_eV": 4.147, "highest_filled_state_shares": {"O": 0.95, "Si": 0.0, "Hf": 0.05, "B": 0.0, "Sc": 0.0}, "lowest_empty_state_shares": {"O": 0.33, "Si": 0.01, "Hf": 0.24, "B": 0.01, "Sc": 0.42}, "threshold_shift_V": -1.004, "largest_force_left_eV_per_angstrom": 0.12, "dopants": {"B": {"effective_coordination_number": 2.94, "oxygen_bond_angstrom": 1.37, "share_of_its_oxygens_on_Si": 0.41, "share_of_its_oxygens_on_Hf": 0.41}, "Sc": {"effective_coordination_number": 4.74, "oxygen_bond_angstrom": 2.057, "share_of_its_oxygens_on_Si": 0.46, "share_of_its_oxygens_on_Hf": 0.58}}, "Si_O_Si_bridges": 39, "oxygens_on_one_Si": 18, "O_O_bonds": 0}, "structure_from_the_learned_potentials": {"cell_angstrom": [10.5, 10.5, 30.0], "elements": "O Si Si O O Si Si O O Si O O O O O O Si Si O O O O O Si O O O O O Si O O Si Si Si O O O O O Si O Si O O Si O Si O O O O O O Si Si Si O Si O Si O O O O O Si Si Si O O O O O O O Hf O O Hf Hf O Hf O Hf O O Hf O O O Hf O O Hf O Hf O O Hf O O O O Hf O O O Hf Hf O O O Hf O Hf O Hf O O O Hf O Hf O Hf O O O Hf O O Hf O O Hf O Hf O O O Hf O O B Sc O O O O B O O O O O O O O O O Sc Sc B O Sc B O Sc O O B Sc B", "tags": "011101101001001000001100111100000101100011010011010001100011010011011000122121121211212112122221111211222212211222212111211221121211122122112122111111111111111111111111111111", "positions_angstrom": [[3.617, 1.126, 7.506], [1.361, 6.231, 12.38], [7.886, 0.718, 11.978], [8.164, 0.876, 10.402], [2.63, 7.328, 5.679], [7.652, 3.921, 11.118], [1.56, 1.159, 10.936], [6.095, 4.151, 5.916], [6.722, 4.044, 12.51], [1.507, 3.139, 6.302], [9.418, 0.23, 6.133], [1.751, 8.256, 9.995], [2.141, 4.634, 6.063], [0.182, 6.115, 6.125], [6.535, 3.12, 10.216], [10.441, 2.784, 5.969], [6.279, 2.517, 6.106], [1.749, 6.162, 6.455], [7.219, 9.412, 6.984], [8.988, 1.961, 8.056], [2.0, 10.254, 11.647], [9.712, 3.268, 13.896], [2.459, 2.173, 5.405], [8.832, 9.543, 7.085], [6.675, 1.632, 12.525], [4.11, 8.747, 10.93], [8.893, 7.87, 10.908], [2.087, 7.699, 12.441], [9.32, 8.074, 6.689], [2.61, 7.685, 8.774], [4.846, 8.746, 6.446], [6.202, 2.205, 7.705], [6.778, 5.261, 6.906], [8.582, 8.403, 12.414], [9.443, 6.507, 7.061], [0.252, 1.072, 9.992], [2.811, 2.428, 17.253], [1.699, 2.822, 7.897], [9.465, 6.393, 8.692], [7.808, 2.2, 5.654], [4.306, 7.661, 15.169], [7.589, 9.682, 12.311], [3.26, 8.761, 6.222], [0.223, 6.078, 11.191], [5.09, 1.649, 5.39], [9.194, 1.832, 6.431], [2.813, 1.652, 9.999], [2.523, 8.768, 11.322], [9.324, 9.931, 8.584], [8.198, 5.354, 10.689], [3.969, 6.852, 9.088], [2.619, 8.9, 7.7], [6.53, 4.688, 8.406], [2.781, 7.143, 15.564], [2.431, 1.997, 15.741], [3.077, 2.262, 8.533], [6.088, 8.315, 7.352], [6.265, 6.781, 6.862], [9.39, 6.433, 10.32], [2.48, 5.106, 12.209], [3.602, 1.123, 5.875], [9.22, 1.172, 12.908], [8.343, 5.433, 6.562], [1.749, 6.509, 8.062], [9.856, 8.79, 13.34], [7.916, 7.237, 13.336], [5.746, 3.326, 8.783], [9.324, 0.887, 9.266], [5.024, 7.642, 10.098], [5.972, 8.356, 8.985], [3.092, 10.142, 5.372], [4.138, 3.494, 8.633], [6.49, 9.602, 16.561], [0.227, 7.879, 22.604], [0.275, 9.63, 24.559], [6.838, 9.614, 21.031], [1.641, 9.628, 23.084], [3.748, 4.553, 19.913], [8.715, 3.887, 19.469], [6.89, 2.622, 23.103], [0.009, 7.902, 20.489], [5.479, 0.876, 22.614], [7.026, 0.975, 16.852], [4.573, 9.857, 20.086], [9.482, 4.372, 24.195], [10.371, 1.667, 18.736], [8.334, 9.626, 24.624], [10.326, 4.572, 20.466], [2.133, 0.725, 19.464], [8.001, 4.371, 22.816], [3.13, 5.138, 17.29], [6.89, 6.122, 23.102], [3.077, 9.626, 24.619], [8.336, 6.126, 24.624], [1.641, 2.627, 23.082], [4.563, 2.281, 19.41], [9.987, 2.295, 16.981], [1.529, 9.423, 20.998], [8.117, 3.01, 17.337], [6.893, 9.624, 23.098], [5.21, 7.605, 16.51], [0.469, 6.516, 16.458], [5.52, 2.622, 24.575], [5.474, 4.371, 22.616], [1.64, 6.128, 23.084], [2.756, 7.879, 22.8], [9.391, 6.317, 20.406], [8.004, 7.874, 22.811], [9.48, 7.874, 24.194], [5.642, 4.306, 20.494], [6.39, 6.128, 20.895], [5.476, 7.867, 22.616], [8.335, 2.621, 24.628], [9.482, 0.875, 24.193], [5.521, 6.12, 24.575], [1.378, 8.348, 16.601], [0.224, 4.377, 22.603], [5.899, 0.875, 20.341], [6.472, 4.152, 18.602], [1.433, 6.12, 20.928], [0.277, 2.628, 24.56], [2.535, 5.95, 19.16], [6.669, 2.66, 21.049], [4.223, 4.376, 24.197], [5.519, 9.624, 24.566], [2.847, 9.323, 19.344], [8.894, 0.94, 15.957], [2.758, 0.876, 22.798], [9.646, 9.619, 20.087], [4.223, 7.875, 24.197], [2.517, 3.422, 14.874], [7.029, 0.886, 18.767], [0.35, 0.671, 20.416], [2.754, 4.38, 22.8], [0.276, 6.126, 24.561], [5.753, 8.035, 20.32], [0.229, 0.882, 22.602], [4.224, 0.874, 24.195], [1.762, 9.592, 14.892], [1.147, 2.673, 20.969], [8.007, 0.874, 22.808], [1.832, 5.278, 15.771], [3.078, 2.627, 24.611], [3.078, 6.129, 24.616], [6.045, 8.477, 17.188], [4.706, 3.354, 17.596], [4.905, 6.634, 14.101], [4.104, 9.189, 14.617], [0.906, 1.42, 15.723], [1.122, 4.404, 18.947], [5.946, 2.792, 12.59], [8.763, 5.256, 14.901], [3.841, 7.434, 19.708], [0.723, 6.037, 13.886], [6.375, 8.157, 18.471], [5.771, 6.723, 11.151], [3.336, 0.899, 14.95], [2.829, 9.439, 17.401], [4.652, 2.864, 12.694], [1.294, 7.794, 18.772], [5.595, 2.228, 16.382], [2.781, 3.325, 12.836], [2.447, 2.684, 19.36], [3.065, 10.052, 14.834], [1.353, 2.187, 12.138], [9.638, 7.072, 14.788], [9.623, 4.25, 14.88], [0.048, 4.019, 15.935], [6.295, 6.135, 12.899], [10.037, 8.846, 15.948], [8.97, 3.102, 11.594], [9.376, 2.572, 12.805], [10.281, 10.364, 14.701], [7.797, 3.695, 18.497]]}, "structure_after_r2SCAN": {"cell_angstrom": [10.5, 10.5, 30.0], "elements": "O Si Si O O Si Si O O Si O O O O O O Si Si O O O O O Si O O O O O Si O O Si Si Si O O O O O Si O Si O O Si O Si O O O O O O Si Si Si O Si O Si O O O O O Si Si Si O O O O O O O Hf O O Hf Hf O Hf O Hf O O Hf O O O Hf O O Hf O Hf O O Hf O O O O Hf O O O Hf Hf O O O Hf O Hf O Hf O O O Hf O Hf O Hf O O O Hf O O Hf O O Hf O Hf O O O Hf O O B Sc O O O O B O O O O O O O O O O Sc Sc B O Sc B O Sc O O B Sc B", "tags": "011101101001001000001100111100000101100011010011010001100011010011011000122121121211212112122221111211222212211222212111211221121211122122112122111111111111111111111111111111", "positions_angstrom": [[3.617, 1.126, 7.506], [1.227, 6.247, 12.372], [7.699, 0.695, 11.888], [8.077, 0.884, 10.338], [2.63, 7.328, 5.679], [7.586, 3.922, 11.122], [1.521, 1.15, 10.936], [6.095, 4.151, 5.916], [6.643, 4.047, 12.494], [1.507, 3.139, 6.302], [9.418, 0.23, 6.133], [1.745, 8.25, 9.986], [2.141, 4.634, 6.063], [0.182, 6.115, 6.125], [6.482, 3.115, 10.22], [10.441, 2.784, 5.969], [6.279, 2.517, 6.106], [1.749, 6.162, 6.455], [7.219, 9.412, 6.984], [8.988, 1.961, 8.056], [1.991, 10.249, 11.622], [9.344, 3.15, 13.959], [2.459, 2.173, 5.405], [8.832, 9.543, 7.085], [6.514, 1.631, 12.451], [4.089, 8.7, 10.959], [8.714, 7.842, 10.847], [1.981, 7.702, 12.44], [9.32, 8.074, 6.689], [2.61, 7.685, 8.774], [4.846, 8.746, 6.446], [6.202, 2.205, 7.705], [6.778, 5.261, 6.906], [8.338, 8.399, 12.322], [9.443, 6.507, 7.061], [0.205, 1.057, 10.007], [2.409, 2.407, 17.172], [1.699, 2.822, 7.897], [9.465, 6.393, 8.692], [7.808, 2.2, 5.654], [3.945, 7.678, 15.074], [7.334, 9.665, 12.167], [3.26, 8.761, 6.222], [0.142, 6.123, 11.148], [5.09, 1.649, 5.39], [9.194, 1.832, 6.431], [2.774, 1.668, 10.002], [2.493, 8.75, 11.331], [9.324, 9.931, 8.584], [8.154, 5.318, 10.644], [3.969, 6.852, 9.088], [2.619, 8.9, 7.7], [6.53, 4.688, 8.406], [2.434, 7.146, 15.483], [2.045, 1.995, 15.657], [3.077, 2.262, 8.533], [6.088, 8.315, 7.352], [6.265, 6.781, 6.862], [9.304, 6.432, 10.298], [2.332, 5.101, 12.236], [3.602, 1.123, 5.875], [9.021, 1.096, 12.856], [8.343, 5.433, 6.562], [1.749, 6.509, 8.062], [9.599, 8.788, 13.251], [7.646, 7.273, 13.265], [5.746, 3.326, 8.783], [9.293, 0.885, 9.263], [5.019, 7.63, 10.1], [5.972, 8.356, 8.985], [3.092, 10.142, 5.372], [4.138, 3.494, 8.633], [6.093, 9.607, 16.501], [-0.274, 7.852, 22.496], [-0.225, 9.603, 24.45], [6.385, 9.593, 20.923], [1.141, 9.601, 22.975], [3.296, 4.534, 19.842], [8.293, 3.817, 19.367], [6.39, 2.594, 22.994], [-0.442, 7.883, 20.362], [4.979, 0.849, 22.505], [6.628, 0.976, 16.749], [4.167, 9.841, 19.918], [8.982, 4.345, 24.086], [10.001, 1.623, 18.588], [7.834, 9.599, 24.516], [9.887, 4.546, 20.347], [1.729, 0.723, 19.428], [7.501, 4.344, 22.707], [2.749, 5.146, 17.228], [6.39, 6.095, 22.994], [2.577, 9.599, 24.51], [7.836, 6.098, 24.516], [1.141, 2.6, 22.973], [4.142, 2.283, 19.317], [9.58, 2.295, 16.869], [1.066, 9.396, 20.889], [7.706, 3.012, 17.21], [6.393, 9.596, 22.989], [4.83, 7.612, 16.421], [0.099, 6.526, 16.353], [5.02, 2.594, 24.466], [4.974, 4.344, 22.507], [1.14, 6.101, 22.975], [2.256, 7.851, 22.691], [8.957, 6.295, 20.228], [7.504, 7.846, 22.702], [8.98, 7.847, 24.085], [5.192, 4.273, 20.4], [5.934, 6.095, 20.793], [4.976, 7.84, 22.507], [7.834, 2.594, 24.519], [8.982, 0.848, 24.084], [5.021, 6.093, 24.466], [1.018, 8.356, 16.521], [-0.276, 4.35, 22.494], [5.479, 0.856, 20.22], [6.055, 4.131, 18.504], [0.972, 6.1, 20.817], [-0.223, 2.6, 24.451], [2.113, 5.937, 19.088], [6.224, 2.638, 20.945], [3.723, 4.348, 24.088], [5.019, 9.597, 24.457], [2.417, 9.319, 19.26], [8.502, 0.91, 15.87], [2.258, 0.849, 22.689], [9.212, 9.604, 19.96], [3.723, 7.847, 24.088], [2.172, 3.436, 14.824], [6.624, 0.908, 18.66], [-0.089, 0.653, 20.311], [2.254, 4.353, 22.692], [-0.224, 6.098, 24.452], [5.317, 8.007, 20.214], [-0.271, 0.854, 22.494], [3.724, 0.847, 24.086], [1.395, 9.596, 14.811], [0.658, 2.667, 20.849], [7.507, 0.847, 22.699], [1.47, 5.28, 15.712], [2.578, 2.6, 24.502], [2.577, 6.102, 24.507], [5.661, 8.471, 17.115], [4.311, 3.329, 17.503], [4.603, 6.668, 14.016], [3.732, 9.204, 14.521], [0.517, 1.44, 15.618], [0.692, 4.389, 18.826], [5.848, 2.824, 12.594], [8.436, 5.259, 14.73], [3.405, 7.428, 19.624], [0.47, 6.043, 13.814], [5.998, 8.11, 18.384], [5.743, 6.664, 11.128], [2.946, 0.919, 14.837], [2.42, 9.496, 17.32], [4.569, 2.957, 12.81], [0.89, 7.78, 18.652], [5.191, 2.224, 16.269], [2.664, 3.319, 12.847], [2.006, 2.679, 19.257], [2.687, 10.064, 14.735], [1.257, 2.161, 12.14], [9.342, 7.082, 14.701], [9.275, 4.24, 14.829], [-0.317, 4.056, 15.896], [6.076, 6.097, 12.945], [9.675, 8.842, 15.864], [8.883, 3.078, 11.597], [9.163, 2.5, 12.812], [9.928, 10.369, 14.641], [7.373, 3.67, 18.387]]}, "run_times": ["melt and quench of 2 cells with the learned potential PET-MAD, 64 runs (174 atoms): 3,039 to 5,379 s each on 4 vCPUs (AMD EPYC).", "r²SCAN relaxation, 127 runs (174 atoms): 98 to 826 s each on 16 vCPUs (AMD EPYC, Intel Xeon).", "HSE06 single point, 4 runs (174 atoms): 584 to 919 s each on 16 vCPUs (AMD EPYC, Intel Xeon)."]}